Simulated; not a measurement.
{"formula": "HgZnS2", "space_group": "I-42d", "property": "large polarons", "method": {"name": "r²SCAN, by Fröhlich's model and Feynman's solution of it, from the band masses, the Born charges and the vibrations at Γ", "program": "dft", "known_error": "In our tests on six simple semiconductors and halides, the electrons' coupling lay within 20% of the value that follows from measurements in five (listed by Devreese, arXiv:cond-mat/0004497) and was half of it in CuCl (whose measured phonon we took from memory), and holes, edges of d or f bands and compounds of Pb, Bi or Po weren't tested."}, "notes": ["Spin–orbit coupling is left out. Where an edge is made of the levels of Hg, other than s levels, it can change that carrier's mass severalfold, and the other values change with the mass.", "Masses are in electron masses, at the polar phonons' energy from each band edge, and α is the Fröhlich coupling. The model leaves out short-range forces, which can trap a carrier whatever its α."], "caution": "Some of these results are doubtful; see the notes after them.", "structure": {"cell": {"a": 5.684, "c": 11.142}, "sites": [["Hg", "4a", 0, 0, 0], ["Zn", "4b", 0, 0, 0.5], ["S", "8d", 0.2844, 0.25, 0.125]], "relaxed_in": "r²SCAN", "starting_structure": "a calculated one from the Alexandria database"}, "values": {"electron_frohlich_coupling": 0.609, "electron_polaron_binding_meV": 16, "electron_polaron_mass_m_e": 0.13, "hole_frohlich_coupling": 1.3, "hole_polaron_binding_meV": 34, "hole_polaron_mass_m_e": 0.78, "mean_longitudinal_polar_phonon_meV": 25}, "ground_state": {"method": "r²SCAN", "program": "dft", "energy_above_hull_meV_per_atom": 22, "magnetic_order": "none"}, "notes_on_the_results": {"notes": ["ε∞ is 7.03 and ε₀ is 14.6, and 1/ε∞ − 1/ε₀, as a mean over directions, is 0.0734. The longitudinal polar modes that screen most lie between 7 and 40 meV. One mean stands for them only roughly.", "Electrons, at Γ: the conductivity mass is 0.12, and α uses ⟨√m⟩² = 0.11. Summed over the polar modes, α is 0.61, and with a mean phonon of 25 meV the length √(ħ/2mω) is 36.2 Å. The polaron is bound by 15.5 meV, and its mass is 0.13.", "Holes, at Γ: the conductivity mass is 0.59, and α uses ⟨√m⟩² = 0.56. Summed over the polar modes, α is 1.30, and with a mean phonon of 26 meV the length √(ħ/2mω) is 16.3 Å. The polaron is bound by 34.1 meV, and its mass is 0.78. With the band's anisotropy, the coupling adds to the polaron's mass, to first order, as α = 1.50 would in a round band. By direction and band, the masses run from about 0.12 to 0.91 or more, so one mass stands for them only roughly.", "Each band within 0.12 eV of an edge is calculated out to 0.4 Å⁻¹ from it, and interpolated smoothly between the calculated directions. The conductivity mass is from the carriers' mean squared speed in those bands, by Boltzmann's weights. Their kT is set to two fifths of the phonons' energy, so that a parabolic band's current would be carried at that energy.", "For the coupling and the range of masses, a band is taken as a parabola in each direction, which understates α and the polaron's mass where it flattens further out. Where it doesn't reach the phonons' energy, the parabola is fitted where it comes nearest to that, and is rough. In the coupling, a split-off band counts by its Boltzmann factor at 300 K, or is left out if it's over 0.04 eV away and flat in some direction. A polaron's mass is the conductivity mass times the factor that Feynman's whole solution gives for the ellipsoid that best fits its band.", "With so narrow a calculated gap, ε∞ and a light band's mass can be far off, and the polarons' values with them.", "The remaining notes are on the crystal's structure and ground state.", "Without spin–orbit coupling, a narrow gap in r²SCAN of a compound of Sb, Te, Hg or Tl can be too wide as well as too narrow."]}, "run_times": {"this_property": ["r²SCAN DFPT Γ-point phonons, permittivity and Born charges with their ground state (8 atoms, 147 k-points, 8×8×8 k-mesh for the density and further k-points of its own for the field's response): 47 s on 16 vCPUs (AMD EPYC).", "r²SCAN single point with band energies (8 atoms, 147 k-points, bands at 49 k-points): 15 s on 4 vCPUs (Intel Xeon).", "Together these used 14 vCPU-minutes."]}}